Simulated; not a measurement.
{"formula": "Cu2MgSnTe4", "space_group": "I-4", "property": "band gap", "method": {"name": "HSE06, without phonons or spin–orbit coupling, but for the values that name the coupling", "program": "dft", "known_error": "In our tests on 80 compounds of Cu or Ag, HSE06 missed the measured gap by 0.35 eV on average, and was usually too narrow."}, "notes": ["The change that spin–orbit coupling makes to the gap is from HSE06 made self-consistent with it.", "Coordinates of k are in the reciprocal axes of the conventional cell.", "The remaining notes are on the crystal's structure and ground state.", "The ground state's two gaps alone don't show whether spin–orbit coupling has inverted the bands."], "structure": {"cell": {"a": 6.178, "c": 12.358}, "sites": [["Cu", "2a", 0, 0, 0], ["Cu", "2c", 0, 0.5, 0.25], ["Mg", "2b", 0, 0, 0.5], ["Sn", "2d", 0, 0.5, 0.75], ["Te", "8g", 0.2196, 0.2509, 0.1233]], "relaxed_in": "r²SCAN+rVV10", "starting_structure": "a calculated one from the Open Quantum Materials Database"}, "values": {"band_gap_eV": 0.71, "gap_type": "indirect", "valence_top_at": "Γ", "conduction_bottom_at": "zone-boundary point k = (0.5, 0.5, 0)", "least_direct_gap_eV": 0.8, "least_direct_gap_at": "Γ", "band_gap_with_spin_orbit_eV": 0.5, "least_direct_gap_with_spin_orbit_eV": 0.56}, "ground_state": {"method": "r²SCAN+rVV10", "program": "dft", "energy_above_hull_meV_per_atom": 30, "band_gap_eV": 0.21, "band_gap_with_spin_orbit_eV": 0.06, "magnetic_order": "none"}, "run_times": {"this_property": ["HSE06 single point with band energies, 5 runs (8 atoms): from 18 s (32 k-points, bands at 1 k-point) to 40 s (4×4×4 k-mesh, bands at 3 k-points) on 16 vCPUs (AMD EPYC), summing to 2.6 min.", "HSE06 single point, 3 runs (8 atoms): from 34 s (32 k-points) to 53 s (75 k-points) on 16 vCPUs (AMD EPYC), summing to 2.2 min.", "HSE06 single point (8 atoms, 4×4×4 k-mesh): 18 s on 16 vCPUs (AMD EPYC).", "HSE06+SOC single point (8 atoms, 4×4×4 k-mesh): 2.7 min on 16 vCPUs (AMD EPYC).", "HSE06+SOC single point with band energies (8 atoms, 4×4×4 k-mesh, bands at 3 k-points): 3.5 min on 32 vCPUs (AMD EPYC).", "Together these used 4.0 vCPU-hours."]}}